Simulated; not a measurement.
{"what": "Modifying a surface, as before an etch: O replaced by 2 Cl, on bare anatase TiO₂(101)", "coverage": "3 exchanges in the cell, which is 2.6 per nm², or 1/2 for each (1×1) cell of the unreconstructed face", "series": "The coverage changes, through 1, 2, 3, 4, 6 and 9 in the cell.", "method": "Plane-wave PAW DFT in our DFT code, with a smooth cutoff centred on 570 eV, a Γ-centred 2×2 mesh, a dipole correction, and Gaussian smearing of 0.02 eV, extrapolated to zero. Slabs and gases were relaxed in r²SCAN+rVV10. RPBE, rev-vdW-DF2 and HSE06 are single points on the r²SCAN+rVV10 structures and lattice, and of those only rev-vdW-DF2 has dispersion. The cell keeps the untreated lattice, so a modified layer can be strained. Energies have no zero-point, thermal or spin–orbit terms, and none is a barrier. Each slab's energy had a search for lower electronic states, spin-polarised ones included (a lighter one in HSE06). Each gas is the lowest of a few shapes, in each functional's own lowest spin, which needn't be the measured ground state.", "starting_surface": "Ti₄₈O₉₆, over 116.0 Å². The slab was cut from the bulk crystal, with 4 corrugated layers, of which the lowest is held. Its back is bare and relaxed.", "search": "Basin hopping with short anneals, on the learned potentials PET-MAD-XS and PET-MAD-S (1.6), which have no spin, tried 9,025 structures, with the added atoms on the surface, in its bonds and beneath it. The lowest structures with other added elements were also tried here, first on a learned potential. The surface's own atoms could move, but none was added or lost beyond the exchange, which fixes only the net composition. A structure didn't count if a molecule had come off, if two like added atoms had bonded, if one lay among the held atoms, or if it stood over 6 Å above the starting top. DFT calculated 16 of them and relaxed 9, with PET-MAD-S choosing the optimiser's steps. The lowest in this cell needn't be the real surface's form, nor one that it can reach.", "known_errors": "This surface's values haven't been checked against measurements. On elemental metals, r²SCAN+rVV10 overbound 14 measured adatoms by a mean 12% of their bonds (0.41 eV), and RPBE erred by 5%. Against nine measured enthalpies of reactions among main-group gases, the bare electronic energies were off by a mean 2% (0.16 eV) in r²SCAN+rVV10, 8% in RPBE, 5% in rev-vdW-DF2 and 2% in HSE06. Against four of tungsten's fluorides, which also lack spin–orbit coupling, r²SCAN+rVV10 overbound by a mean 7% (0.9 eV). Removal energies haven't been checked against measurements, and aren't etch rates. They can jump by several eV between coverages, with how well the hole heals. Of about 1,600 whose remaining atoms another calculation also reached, a fifth were over 10% lower with the rest in its lowest known form. RPBE's removal energies can be far below the others'. In one test each on Si, TiN and HfO₂, relaxing the slabs in RPBE at its own volume raised them by 1, 5 and 19% (up to 0.65 eV), which closed under a fifth of that difference. A second search, twice as hard and from another seed, ended over 0.05 eV a cell above or below the first in 3 of 78 plain overlayers, and in 33 of 76 rebuilt layers. Those 33 differed by a median 3% of the mean reaction energy (0.04 eV), and four by over 10%. On the same structures and one k-point, VASP differed from our DFT code by a mean 0.7% in both 173 reaction energies (0.01 eV) and 100 removal energies (0.03 eV).", "lowest_structure_in_r²SCAN+rVV10": "The added atoms lie on the surface, and break none of its back bonds.", "reaction_energies_eV (negative is downhill)": [{"reaction": "O(surface) + 2 HCl(g) → 2 Cl(surface) + H₂O(g)", "mean_from_the_starting_surface": {"r²SCAN+rVV10": -1.06, "RPBE": -0.34, "rev-vdW-DF2": -0.9, "HSE06": -0.7}, "methods_on_its_sign": "they agree", "mean_from_2_to_3_in_the_cell": {"r²SCAN+rVV10": -1.13, "RPBE": -0.31, "rev-vdW-DF2": -0.99, "HSE06": -0.68}}, {"reaction": "O(surface) + Cl₂(g) → 2 Cl(surface) + 1/2 O₂(g)", "mean_from_the_starting_surface": {"r²SCAN+rVV10": -0.5, "RPBE": 0.2, "rev-vdW-DF2": -0.2, "HSE06": -0.04}, "methods_on_its_sign": "they disagree, though the two with dispersion agree"}], "taking_off_an_atom": {"about": "The energy to take one atom of the surface into the gas, alone or with ligands from within 5 Å. PET-MAD-S ranked up to 12 unlike atoms that have enough within that reach, mostly with only their own and the nearest others, and DFT relaxed what the easiest of those left behind. That had no further search, so each value is an upper bound on its reaction's energy in this cell. A lone atom was taken from a modified site. Bonds and moves are net changes, since a like atom can drop into the hole. Only these products were tried.", "from_this_surface": [{"leaves_as": "TiCl₄(g)", "its_unpaired_electrons_in_r²SCAN+rVV10": 0, "energy_eV": {"r²SCAN+rVV10": 6.22, "RPBE": 2.61, "rev-vdW-DF2": 5.36, "HSE06": 4.74}, "methods_on_the_sign": "they agree", "bonds_cut": {"Ti–O": 5, "Ti–Cl": 5}, "its_ligands": "It had 1 of its 4 ligands, and took 3 from other atoms.", "atoms_tried": 2, "largest_move_of_the_rest_Å": 0.6}]}, "the_modified_layer": {"about": "All in r²SCAN+rVV10, as means over each group. For the surface's own atoms, two numbers are the values before and after the modification. Bonds are judged by distance. A back bond joins two of the starting surface's atoms, other than H and terminal groups, and counts as broken once it's 25% longer or another atom has gone into it. ICOHP (more negative for a stronger covalent bond, and not a bond energy) and the bond order ICOBI come from our DFT code's own, still provisional projection, and compare only between bonds of the same elements. Bader's charges are left out where their basins are in doubt. Löwdin's depend on the projection, and show only trends.", "added_atoms": [{"atoms": "3 Cl, bonded to 1 Ti", "height_over_those_Å": 2.07, "Bader_charge_e": -0.51, "Löwdin_charge_e": -0.25, "Cl–Ti": {"length_Å": 2.211, "ICOHP_eV": -4.91, "ICOBI": 1.05}}, {"atoms": "3 Cl, bonded to 2 Ti", "height_over_those_Å": 1.89, "Bader_charge_e": -0.57, "Löwdin_charge_e": -0.26, "Cl–Ti": {"length_Å": 2.466, "range_Å": [2.3, 2.63], "ICOHP_eV": -2.84, "ICOBI": 0.52}}], "lowest_and_highest_added_atom_over_the_starting_top_Å": [0.6, 1.68], "mean_distance_to_the_nearest_like_added_atom_Å": {"Cl": 3.46}, "the_surface's_atoms": [{"atoms": "9 Ti, bonded to 1 Cl of the added atoms", "rise_Å": 0.07, "Bader_charge_e": [2.31, 2.29], "change_of_Löwdin_charge_e": -0.06, "back_bonds_an_atom": {"before": 5.3, "kept": 4.7, "lost_in_the_exchange": 0.7}, "kept_back_bonds": {"to": "O", "length_Å": [1.95, 1.947], "ICOHP_eV": [-4.33, -4.37], "ICOBI": [0.656, 0.663]}}], "broken_back_bonds_in_the_cell": 0}, "levels_eV": {"about": "The edges are the highest filled and lowest empty levels on the mesh, from the vacuum over the top face. The whole slab's are often states of its untreated back. They are a thin slab's, which may be surface states, and aren't the bulk's ionisation energy or electron affinity.", "edges": {"r²SCAN+rVV10": {"before": {"whole_slab": [-7.74, -5.0]}, "after": {"whole_slab": [-8.33, -5.92]}}, "HSE06": {"before": {"whole_slab": [-8.47, -4.59]}, "after": {"whole_slab": [-8.88, -5.59]}}}, "rise_of_the_vacuum_level_over_the_held_atoms'_potential": {"r²SCAN+rVV10": 0.97, "RPBE": 0.95, "rev-vdW-DF2": 0.83, "HSE06": 1.05}}, "other_structures": {"others_that_r²SCAN+rVV10_relaxed_to_within_0.01_to_0.2_eV_a_cell": 1, "some_with_other_sites_or_bonds (which needn't be the next lowest)": [{"r²SCAN+rVV10_energy_above_this_one_eV_a_cell": 1.03, "added_atoms": "3 Cl bonded to 1 Ti; 2 Cl bonded to 2 Ti; 1 Cl bonded to 3 Ti. Broken bonds of the surface's own: 1."}]}, "structure": {"about": "Relaxed in r²SCAN+rVV10, in Cartesian Å, and without its 102 deepest atoms.", "cell": [[11.325, 0.0, 0.0], [0.0, 10.247, 0.0], [0.0, 0.0, 32.0]], "added": ["Cl 7.55 5.35 16.48", "Cl 3.77 5.35 16.48", "Cl 11.32 5.35 16.48", "Cl 5.66 2.66 15.40", "Cl 9.44 2.66 15.40", "Cl 1.89 2.66 15.40"], "others": ["O 7.55 7.89 14.88", "O 3.77 7.89 14.88", "O 11.32 7.89 14.88", "Ti 7.55 6.13 14.41", "Ti 3.77 6.13 14.41", "Ti 11.32 6.13 14.41", "O 11.32 0.57 14.05", "O 3.77 0.57 14.05", "O 7.55 0.57 14.05", "O 1.89 5.76 14.03", "O 9.44 5.76 14.03", "O 5.66 5.76 14.03", "Ti 1.89 0.96 13.85", "Ti 5.66 0.96 13.85", "Ti 9.44 0.96 13.85", "O 11.32 4.24 13.41", "O 7.55 4.24 13.41", "O 3.77 4.24 13.41", "Ti 3.77 8.88 13.37", "Ti 7.55 8.88 13.37", "Ti 11.32 8.88 13.37", "O 1.89 9.35 13.37", "O 5.66 9.35 13.37", "O 9.44 9.35 13.37", "Ti 1.89 4.06 13.17", "Ti 9.44 4.06 13.17", "Ti 5.66 4.06 13.17", "O 3.77 7.16 12.50", "O 7.55 7.16 12.50", "O 11.32 7.16 12.50", "O 5.66 2.10 12.50", "O 9.44 2.10 12.50", "O 1.89 2.10 12.50", "O 3.77 9.39 11.37", "O 7.55 9.39 11.37", "O 11.32 9.39 11.37", "O 1.89 4.30 11.33", "O 9.44 4.30 11.33", "O 5.66 4.30 11.33"]}, "run_times": ["r²SCAN+rVV10 relaxation of the starting surface in our DFT code, with other functionals' single points (144 atoms): 764 s on 16 vCPUs (AMD EPYC).", "r²SCAN+rVV10 relaxations of a gas in our DFT code, with other functionals' single points, 5 runs (2 to 5 atoms): 93 to 800 s each on 8 vCPUs (AMD EPYC).", "relaxations with the treatment undone, on the learned potential PET-MAD-S (1.6): 179 s on 16 vCPUs (AMD EPYC).", "HSE06 single points in our DFT code, from r²SCAN+rVV10's states (144 atoms): 64 s on one H100.", "basin hopping on the learned potentials PET-MAD-XS and PET-MAD-S (1.6), 2 runs (147 atoms): 1,659 to 1,735 s each on 16 vCPUs (Intel Xeon).", "r²SCAN+rVV10 relaxations of a coverage's candidates in our DFT code, with other functionals' single points (147 atoms): 2,492 s on 16 vCPUs (AMD EPYC).", "relaxations with a learned potential, and not DFT (147 atoms): 2 s on one shared H100.", "r²SCAN+rVV10 relaxations of the surfaces that products leave behind, in our DFT code, with other functionals' single points (142 atoms): 686 s on 16 vCPUs (AMD EPYC).", "HSE06 single points in our DFT code, from r²SCAN+rVV10's states (147 atoms): 95 s on one H200."]}